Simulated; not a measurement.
{"formula": "Zr4NbAl3", "space_group": "C2/m", "property": "Bader charges", "method": {"name": "r²SCAN, with Bader's analysis of the density", "program": "our DFT code", "known_error": "In our tests on over 100 crystals, our DFT code's and VASP's mean charges of an element differed by 0.01 e in the median, and by about 0.3 e at most, in perchlorates, where our DFT code's match a calculation with all the electrons."}, "notes": ["Sites are numbered by element in the order of the structure's list, and are given only where an element's atoms differ by 0.05 e or more.", "A Bader charge is not an oxidation state: in a salt it's usually smaller, and in an alloy it also counts how the atoms share the space.", "Our own script averages the atoms' charges, and gives any maximum of the density on a bond between two like atoms of a non-metal or metalloid to those atoms.", "Electrons between the atoms, as in an electride, count as an atom's unless the density has a maximum there."], "caution": "The crystal's structure or ground state is in some doubt; see the notes after the results.", "structure": {"cell": {"a": 15.481, "b": 5.294, "c": 10.932, "beta": 134.66}, "sites": [["Zr", "4g", 0, 0.2507, 0], ["Zr", "4i", 0.078, 0, 0.358], ["Zr", "4i", 0.2804, 0, 0.3536], ["Zr", "4i", 0.4173, 0, 0.1965], ["Nb", "4i", 0.2126, 0, 0.7884], ["Al", "4h", 0, 0.2477, 0.5], ["Al", "4i", 0.1654, 0, 0.9982], ["Al", "4i", 0.3336, 0, 0.6727]], "relaxed_in": "r²SCAN", "starting_structure": "a calculated one from the Alexandria database"}, "values": {"mean_charges_e": {"Zr": 0.86, "Nb": -0.05, "Al": -1.14}, "charges_of_unlike_sites_e": {"Zr1": 0.55, "Zr2": 0.91, "Zr3": 1.0, "Zr4": 0.99, "Al1": -1.01, "Al2": -1.11, "Al3": -1.28}, "mean_basin_volumes_Å3": {"Zr": 17.9, "Nb": 22.0, "Al": 21.9}}, "ground_state": {"method": "r²SCAN", "program": "our DFT code", "energy_above_hull_meV_per_atom": 80, "magnetic_order": "antiferromagnetic", "kind_of_order_is_decided_in_this_method": false}, "notes_on_the_results": {"notes": ["The remaining notes are on the crystal's structure and ground state.", "Another structure of this formula, one built by analogy with a form of Zr₄NbGa₃, in space group I4/mcm, lies 61 meV per atom below the crystal.", "The magnetic order is undecided, since the lowest states are too close to rank with confidence. DFT often gives a metal weak moments that the real one lacks, so this one's may not be real."]}, "run_times": {"this_property": ["Our DFT code, r²SCAN single point with Bader charges (32 atoms, 160 k-points, spin-polarised): 3.2 min on 16 vCPUs (Intel Xeon)."]}}